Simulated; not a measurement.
{"formula": "Li4LaCu3F12", "space_group": "Im-3", "property": "relaxed structure and formation energy", "method": {"name": "r²SCAN+U (U = 3 eV on Cu)", "program": "dft", "known_error": "On oxides, oxysalts and halides of mono- and divalent Cu in our tests, each left out of the fit of its elements' energies, it missed measured formation enthalpies by 0.02 eV per atom on average. Its competing phases and elements may have used any of our builds. Put on one zero, their energies agreed within 0.13 meV per atom in nine of ten, but about one magnetic run in fifty ended in another state."}, "notes": ["A learned potential took the relaxation's first steps, and DFT finished it. No distortion of lower symmetry was looked for, except any that an order of spins or orbitals brings, so the crystal may be unstable against one.", "The hull is built from a list of measured and predicted phases of these elements, in the same method. Most of those were relaxed by a learned potential and then loosely by DFT, which in a few left the potential's cell as it was.", "The energies of the metals with a U, and of O₂, F₂ and Cl₂, each have a shift that is fitted to measured formation enthalpies.", "The states at the Fermi level are averaged over about 0.1 eV.", "The formation energy is relative to bcc Li, double hcp La, Cu's fitted energy and F₂'s fitted energy.", "Our list of phases has no other structure of this formula, so none was compared.", "r²SCAN+U can choose the wrong magnetic order, or give one to a crystal that really has none."], "caution": "Some of these results are doubtful; see the notes after them.", "structure": {"cell": {"a": 7.427}, "sites": [["Li", "8c", 0.25, 0.25, 0.25], ["La", "2a", 0, 0, 0], ["Cu", "6b", 0, 0.5, 0.5], ["F", "24g", 0, 0.1744, 0.2994]], "relaxed_in": "r²SCAN+U (U = 3 eV on Cu)", "before_relaxation": {"source": "a calculated one from the Alexandria database", "space_group": "Im-3", "cell": {"a": 7.556}, "sites": [["Li", "8c", 0.25, 0.25, 0.25], ["La", "2a", 0, 0, 0], ["Cu", "6b", 0, 0.5, 0.5], ["F", "24g", 0, 0.1708, 0.2987]]}}, "values": {"formation_energy_eV_per_atom": -2.845, "energy_above_hull_meV_per_atom": 37, "band_gap_eV": 0.0, "states_at_fermi_level_per_eV_per_atom": 0.76, "unenhanced_sommerfeld_coefficient_mJ_per_K2_per_mol_of_atoms": 1.8, "density_g_per_cm3": 4.74, "volume_Å3_per_atom": 10.24, "magnetic_order": "ferromagnetic", "kind_of_order_is_decided_in_this_method": false, "net_moment_μB_per_formula_unit": 2.0, "dimensions_of_bonding": 3, "is_polar": false, "nearest_neighbours_Å": {"Cu–F": 1.97, "Li–F": 1.97, "La–F": 2.57}, "neighbours": {"Li": "6 F at 1.97 Å [LiF₆ octahedron]", "La": "12 F at 2.57 Å [LaF₁₂ icosahedron]", "Cu": "4 F at 1.97 Å [CuF₄ square, angles 82 to 98°]", "F": "2 Li at 1.97 Å, 1 Cu at 1.97 Å and 1 La at 2.57 Å"}, "shortest_distances_of_other_pairs_Å": {"Li–La": 3.22, "Li–Cu": 3.22, "Li–Li": 3.71, "La–Cu": 3.71, "Cu–Cu": 3.71}, "lowest_mixture_of_other_formulas": [{"formula": "LiF", "space_group": "Fm-3m", "share_of_atoms": 0.4, "formation_energy_eV_per_atom": -3.182, "structure_is_from": "the Materials Project"}, {"formula": "CuF2", "space_group": "P2_1/c", "share_of_atoms": 0.375, "formation_energy_eV_per_atom": -1.878, "structure_is_from": "the Materials Project"}, {"formula": "LaF3", "space_group": "P-3c1", "share_of_atoms": 0.2, "formation_energy_eV_per_atom": -4.524, "structure_is_from": "the Materials Project"}, {"formula": "Cu", "share_of_atoms": 0.025}], "energy_above_that_mixture_meV_per_atom": 37}, "notes_on_the_results": {"notes": ["Through its 6 F, Li shares faces with 2 La, and corners with 6 Li (Li–F–Li 140°) and 6 Cu. Through its 12 F, La shares faces with 8 Li, and edges with 6 Cu. Through its 4 F, Cu shares edges with 2 La, and corners with 8 Li.", "The lowest calculated mixture of competing phases rests on the fitted energy of Cu, with which that metal's compounds are usually off by 0.1 eV for each of its atoms, and seldom by over 0.3. Alloys and other metal-rich compounds of Cu are left out in r²SCAN+U, and one of them might lower the mixture.", "The magnetic order is undecided, since the lowest states are too close to rank with confidence.", "Occupations of the d shells' natural orbitals, out of 1 for each spin, with U = 3 eV on Cu: Cu, majority 1.00 × 3, 0.99 × 2 and minority 1.00 × 3, 0.98, 0.46.", "The electrons with a U may settle in several states, and this is the lowest that a search found in this cell.", "Any gap is under 0.05 eV. Its Fermi level lies less than 0.1 eV above a gap of about 2.9 eV, with 1 electron between them for every 20 atoms, and less than 0.1 eV below a gap of about 2.7 eV, with 2 holes between them for every 20 atoms. A functional without exact exchange, or a high symmetry, can spread out a carrier that the real crystal traps.", "The crystal comes out as a metal with its U, which suits insulators: a U favours moments, and an order of charges or orbitals that would open a gap can be missed."]}, "run_times": {"relaxation_and_ground_state": ["The learned potential PET-MAD, first guess at the structure, which DFT may not use (20 atoms): 16 s on 4 vCPUs (AMD EPYC).", "r²SCAN+U single point, 7 runs (20 atoms): from 8 s (3×3×3 k-mesh, spin-polarised, light settings) to 26 s (6×6×6 k-mesh, spin-polarised, light settings) on 4 vCPUs (Intel Xeon), summing to 1.7 min.", "r²SCAN+U single point, 6 runs (spin-polarised): from 10 s (20 atoms, 5×5×5 k-mesh, light settings) to 54 s (20 atoms, 8×8×8 k-mesh) on 16 vCPUs (Intel Xeon), summing to 2.8 min.", "r²SCAN+U search for the lowest filling of the orbitals, 2 runs (20 atoms, 3×3×3 k-mesh, spin-polarised, light settings): 17 to 84 s each on 4 vCPUs (Intel Xeon).", "r²SCAN+U relaxation (20 atoms, 6×6×6 k-mesh, spin-polarised, 5 steps): 25 s on 16 vCPUs (Intel Xeon).", "r²SCAN+U single point with band energies, 2 runs (20 atoms, 8×8×8 k-mesh, spin-polarised): 23 s (bands at 30 k-points) and 25 s (bands at 64 k-points) on 16 vCPUs (Intel Xeon).", "Together these used 79 vCPU-minutes."]}}